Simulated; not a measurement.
{"material": "amorphous Si₅₅Ca₂₇Al₁₈ oxynitride with 14% N", "family": "silicate glasses and oxynitrides", "design": {"base": "Si", "second": "Al", "second_percent": 18, "third": "Ca", "third_percent": 27, "fourth": null, "fourth_percent": 0, "nitrogen": 14}, "nominal_atomic_percent": {"Al": 7.11, "Ca": 10.66, "N": 8.47, "O": 52.04, "Si": 21.72}, "method": "One cell of this glass, which learned potentials quenched from the melt and DFT then relaxed. One cell's values scatter about the glass's. Springs kept the hot anions from pairing. So fast a quench leaves more disorder than a real glass has, and the composition may really crystallise or unmix. VASP then calculated the cells in r²SCAN+rVV10 at one k-point, without spin. A cell counts as relaxed if no force is over 0.15 eV/Å. A learned potential proposes how the ions follow a strain or a field, and directions in which it slides are pinned. That can leave one cell's modulus a fifth too high. The moduli are Voigt's averages, an upper bound. Neighbours are counted within 1.32 times the cation's usual distance to its three nearest anions, and their means are over the cations. The mean bond length averages each kind of bond's median. The formation energy is from the elements' crystals and molecules, whose runs had their own cutoff and k-meshes, with no correction. The electrons' responses are plain r²SCAN's. The spectrum is of independent electrons on a finer mesh, with the empty bands raised by HSE06's shift. Tauc's line is fitted where α is 30,000 to 200,000 per cm, and no gap is given where it ends well below the cells' lowest transitions. The index is at 633 nm, from ε∞ in a finite field, with that spectrum's dispersion.", "check_against_measurements": {"summary": "Against measurements on dense films and bulk glasses of oxides and oxynitrides, this method's mean error, and its root-mean-square error in a change, were: density 1% low and 5% (45 cases); Young's modulus 18% low and 21% (29 cases); index 1% high and 3% (34 cases); dielectric constant κ 3% low and 37% (76 cases); Tauc gap 13% low and 23% (31 cases, and 1 with no value). Over amorphous materials of all sorts, they were 1% high and 2% for 50 bond lengths, and 1% high and 13% for 53 coordination numbers. No formation energy or thermal conductivity was compared.", "properties": {"density": {"bar": "met", "least_change_taken_as_resolved": "12%"}, "Young's modulus": {"bar": "missed, with an error in a change of 21% (23% among films), against a bar of 11% and 64% for predicting no change", "least_change_taken_as_resolved": "26%"}, "refractive index": {"bar": "missed, with an error in a change of 4.1% among films, against a bar of 3.5% and 19% for predicting no change", "least_change_taken_as_resolved": "7%"}, "dielectric constant κ": {"bar": "missed, with an error in a change of 37% (45% among films), against a bar of 15% and 90% for predicting no change", "least_change_taken_as_resolved": "57%"}, "Tauc gap": {"bar": "missed, with an error in a change of 23%, against a bar of 9% and 39% for predicting no change", "least_change_taken_as_resolved": "26%"}, "mean bond length": {"bar": "missed, with an error in a change of 2.7% among films, against a bar of 2% and 22% for predicting no change", "least_change_taken_as_resolved": "4%"}, "mean coordination number": {"bar": "missed, with an error in a change of 13% (15% among films), against a bar of 10% and 69% for predicting no change", "least_change_taken_as_resolved": "17%"}}}, "atoms_in_the_cell": {"Al": 7, "Ca": 11, "N": 9, "O": 52, "Si": 22}, "density_g_per_cm3": 2.85, "youngs_modulus_gpa": 89.508, "mean_coordination": 4.55, "mean_bond_length_angstrom": 1.935, "formation_energy_ev_per_atom": -2.839, "static_dielectric_constant": 8.864, "refractive_index": 1.685, "tauc_gap_ev": 5.773, "bulk_modulus_gpa": 58.244, "shear_modulus_gpa": 35.98, "electronic_dielectric_constant": 2.787, "hse06_gap_between_levels_at_gamma_ev": 4.352, "failures": [], "structure_from_the_learned_potential": {"cubic_cell_side_angstrom": 10.894, "positions_angstrom": {"Al": [[3.735, 1.209, 3.912], [6.612, 6.582, 4.728], [7.376, 8.391, 2.355], [7.133, 9.878, 8.972], [3.958, 3.092, 6.139], [10.382, 3.749, 1.68], [3.099, 5.765, 4.557]], "Ca": [[1.56, 1.944, 9.042], [9.411, 6.168, 0.169], [9.015, 7.046, 7.071], [10.86, 4.391, 5.431], [3.952, 6.539, 7.49], [10.612, 9.825, 9.038], [3.214, 3.202, 1.182], [7.181, 3.8, 7.197], [1.203, 0.678, 5.57], [2.921, 9.001, 3.145], [2.184, 7.42, 0.165]], "N": [[8.828, 2.879, 5.844], [6.744, 10.599, 5.851], [10.47, 6.764, 4.306], [6.299, 0.543, 8.438], [4.692, 5.232, 0.757], [5.875, 7.545, 1.619], [8.349, 2.02, 0.081], [3.814, 10.693, 9.482], [2.266, 0.939, 0.472]], "O": [[10.378, 7.199, 9.331], [4.565, 2.691, 3.266], [3.933, 6.515, 3.198], [6.895, 4.028, 10.129], [8.106, 9.126, 7.718], [7.179, 2.709, 3.858], [2.097, 6.465, 8.813], [8.103, 8.063, 0.724], [5.654, 8.093, 5.019], [10.393, 3.598, 10.644], [6.024, 5.127, 3.28], [5.581, 2.303, 6.415], [1.719, 0.031, 7.71], [8.988, 2.699, 8.414], [1.454, 7.476, 2.344], [8.201, 10.867, 1.697], [10.828, 0.264, 1.993], [7.925, 7.268, 3.677], [3.364, 9.249, 0.991], [0.606, 8.06, 7.225], [4.844, 4.876, 8.932], [9.028, 8.89, 5.473], [4.07, 4.786, 5.651], [3.136, 8.767, 7.391], [4.217, 0.122, 6.833], [1.674, 9.426, 5.128], [2.595, 7.004, 5.71], [7.207, 5.891, 6.19], [6.859, 9.691, 3.335], [10.557, 1.094, 9.623], [8.392, 10.379, 10.057], [1.531, 9.379, 10.154], [6.097, 8.823, 9.872], [3.259, 3.12, 7.731], [9.361, 0.347, 6.863], [2.239, 0.654, 3.139], [4.716, 2.383, 9.834], [0.993, 2.728, 1.925], [2.574, 3.82, 10.098], [9.177, 0.813, 3.997], [10.754, 5.578, 7.335], [6.094, 0.484, 0.162], [6.263, 3.07, 1.493], [4.56, 10.542, 4.176], [0.31, 2.318, 6.891], [1.61, 5.157, 3.871], [2.972, 2.02, 5.242], [6.698, 6.432, 10.057], [9.505, 9.135, 2.975], [8.544, 4.409, 1.329], [9.797, 3.299, 3.378], [0.014, 5.456, 1.787]], "Si": [[9.635, 2.029, 7.027], [7.739, 0.472, 0.252], [9.401, 7.977, 4.132], [3.199, 10.341, 7.922], [5.72, 5.153, 10.334], [6.006, 3.411, 3.045], [8.297, 10.072, 6.378], [2.715, 10.29, 10.83], [5.186, 0.806, 9.718], [6.595, 7.786, 0.085], [1.322, 1.13, 1.828], [9.647, 2.35, 9.927], [5.082, 6.149, 2.114], [0.612, 6.677, 8.256], [1.92, 8.374, 6.278], [5.903, 9.696, 4.596], [0.653, 6.289, 3.069], [5.733, 0.711, 6.86], [7.559, 3.396, 0.589], [8.746, 2.431, 4.239], [9.446, 10.76, 2.691], [3.803, 3.576, 9.155]]}}, "structure_relaxed_by_dft": {"cubic_cell_side_angstrom": 10.872, "positions_angstrom": {"Al": [[3.725, 1.21, 3.902], [6.583, 6.548, 4.714], [7.388, 8.373, 2.36], [7.121, 9.86, 8.956], [3.958, 3.094, 6.12], [10.346, 3.753, 1.668], [3.095, 5.749, 4.54]], "Ca": [[1.571, 1.927, 9.012], [9.396, 6.178, 0.177], [8.975, 7.017, 7.08], [10.845, 4.384, 5.427], [3.965, 6.539, 7.458], [10.595, 9.806, 9.015], [3.184, 3.204, 1.175], [7.165, 3.8, 7.212], [1.197, 0.676, 5.553], [2.919, 8.987, 3.137], [2.162, 7.395, 0.166]], "N": [[8.805, 2.873, 5.834], [6.733, 10.569, 5.847], [10.464, 6.733, 4.323], [6.293, 0.557, 8.427], [4.676, 5.224, 0.746], [5.883, 7.531, 1.623], [8.345, 2.023, 0.095], [3.803, 10.669, 9.455], [2.27, 0.934, 0.469]], "O": [[10.372, 7.191, 9.325], [4.549, 2.688, 3.257], [3.93, 6.505, 3.194], [6.876, 4.012, 10.079], [8.101, 9.104, 7.713], [7.16, 2.677, 3.84], [2.109, 6.452, 8.784], [8.104, 8.071, 0.72], [5.631, 8.064, 5.007], [10.362, 3.623, 10.618], [6.015, 5.117, 3.278], [5.572, 2.304, 6.398], [1.703, 0.013, 7.687], [8.974, 2.698, 8.397], [1.457, 7.465, 2.355], [8.182, 10.853, 1.706], [10.813, 0.238, 1.983], [7.911, 7.236, 3.685], [3.364, 9.214, 0.985], [0.597, 8.038, 7.208], [4.826, 4.883, 8.907], [9.019, 8.86, 5.472], [4.082, 4.784, 5.631], [3.132, 8.74, 7.361], [4.213, 0.121, 6.817], [1.664, 9.406, 5.106], [2.577, 6.973, 5.695], [7.177, 5.872, 6.192], [6.855, 9.666, 3.339], [10.547, 1.1, 9.608], [8.376, 10.369, 10.039], [1.53, 9.354, 10.132], [6.08, 8.799, 9.841], [3.242, 3.138, 7.702], [9.352, 0.344, 6.855], [2.228, 0.657, 3.135], [4.678, 2.389, 9.809], [0.969, 2.719, 1.902], [2.539, 3.823, 10.077], [9.175, 0.803, 4.002], [10.727, 5.553, 7.335], [6.075, 0.494, 0.169], [6.243, 3.069, 1.482], [4.55, 10.526, 4.167], [0.322, 2.318, 6.878], [1.617, 5.126, 3.85], [2.963, 2.016, 5.235], [6.712, 6.416, 10.05], [9.478, 9.098, 2.971], [8.513, 4.424, 1.323], [9.765, 3.295, 3.356], [0.015, 5.453, 1.782]], "Si": [[9.621, 2.027, 7.012], [7.722, 0.48, 0.262], [9.386, 7.939, 4.136], [3.192, 10.311, 7.899], [5.71, 5.15, 10.306], [5.995, 3.404, 3.037], [8.288, 10.045, 6.367], [2.718, 10.265, 10.806], [5.17, 0.814, 9.698], [6.591, 7.78, 0.092], [1.315, 1.123, 1.82], [9.634, 2.36, 9.909], [5.071, 6.146, 2.098], [0.615, 6.661, 8.243], [1.907, 8.348, 6.256], [5.888, 9.671, 4.591], [0.654, 6.271, 3.07], [5.729, 0.712, 6.848], [7.538, 3.401, 0.578], [8.728, 2.423, 4.231], [9.431, 10.725, 2.692], [3.774, 3.595, 9.131]]}}, "run_times": ["melt and quench on the learned potential PET-MAD-S 1.6 (with VASP's single points, to correct its pressure), 6 runs (99 to 101 atoms): 5,405 to 6,268 s each on 4 vCPUs (AMD EPYC).", "r²SCAN+rVV10 relaxation in VASP, 6 runs (99 to 101 atoms): 251 to 1,041 s each on 16 vCPUs (AMD EPYC, Intel Xeon).", "r²SCAN response to a field in VASP, 4 runs (99 to 101 atoms): 789 to 1,593 s each on 16 vCPUs (AMD EPYC, Intel Xeon).", "r²SCAN+rVV10 force constants in VASP, 4 runs (99 to 101 atoms): 581 to 1,123 s each on 16 vCPUs (AMD EPYC).", "r²SCAN+rVV10 elastic constants in VASP, 6 runs (99 to 101 atoms): 703 to 1,160 s each on 16 vCPUs (AMD EPYC, Intel Xeon).", "HSE06 levels in VASP, 4 runs (99 to 101 atoms): 155 to 287 s each on 16 vCPUs (AMD EPYC, Intel Xeon).", "r²SCAN optical spectrum in VASP, 4 runs (99 to 101 atoms): 479 to 946 s each on 16 vCPUs (AMD EPYC, Intel Xeon)."]}